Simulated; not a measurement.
{"formula": "MnNi4", "space_group": "I4/m", "property": "surface energy and work function", "of": {"face": "(1 1 0)", "terminations": ["half a plane of Ni, with Ni at 0.77 Å, Ni at 1.54 Å and Ni at 2.31 Å beneath it as cut", "half a plane of Ni, with Mn at 0.82 Å beneath it as cut"]}, "method": {"name": "r²SCAN on a slab", "program": "dft", "known_error": "In our r²SCAN tests on four faces of Fe and Ni, work functions were 0.25 to 1.0 eV too low, and Fe's mean surface energy matched measurement; other magnets' are untested."}, "notes": ["The slab was started in the crystal's magnetic order, and no other was tried at the face.", "The surface stress is rough: in our test on one face of a metal, it went from 0.8 to 1.9 N/m with the mesh and the thickness.", "The moments are sizes, for each element's outermost atoms, however deep those lie. Each is within a sphere whose radius is about 0.4 of its atom's shortest bond, so a change in that bond at the face changes the value by that alone.", "The cut leaves half of one plane on each side, and a face that ends in a whole plane can have very different values.", "The cut breaks 39.2 Ni–Ni (2.44 to 2.54 Å) and 32.0 Mn–Ni (2.50 to 2.52 Å) bonds per nm², for the two new faces together.", "The slab's two sides differ, so its energy and stress are their means, and any pair of numbers is in the order of the terminations.", "The slab is bare and stoichiometric. A learned potential (PET-OMat) chose its cut and starting positions, from which r²SCAN relaxed it, with its middle held. A reconstruction may have been missed, and no other thickness was tried.", "The remaining notes are on the crystal's structure and ground state.", "r²SCAN can give a metal moments that are too large, or that the real one lacks, and can choose the wrong order."], "structure": {"cell": {"a": 5.593, "c": 3.552}, "sites": [["Mn", "2a", 0, 0, 0], ["Ni", "8h", 0.195, 0.4027, 0]], "relaxed_in": "r²SCAN", "starting_structure": "a calculated one from the Alexandria database", "slab": {"atoms": 30, "thickness_A": 11.9, "surface_cell": {"a": 4.34, "b": 6.64, "gamma": 77.6}}}, "values": {"mean_surface_energy_J_per_m2": 2.45, "work_function_eV": [4.46, 4.06], "mean_tensile_surface_stress_averaged_over_directions_N_per_m": 2.1, "outer_atoms_move_out_from_slab_middle_A": [{"Ni": -0.22}, {"Ni": -0.2}], "moment_within_spheres_of_topmost_atoms_μB": [{"Ni": 0.9, "Mn": 3.52}, {"Ni": 0.8, "Mn": 3.93}], "their_moment_within_spheres_in_the_crystal_μB": [{"Ni": 0.78, "Mn": 3.56}, {"Ni": 0.78, "Mn": 3.56}]}, "ground_state": {"method": "r²SCAN", "program": "dft", "energy_above_hull_meV_per_atom": 54, "magnetic_order": "ferromagnetic"}, "notes_on_the_results": {"notes": ["Another cut of this face gives 2.38 J/m², as the mean of its two sides.", "Another cut of this face gives 2.44 J/m²."]}, "run_times": {"this_property": ["The learned potential PET-OMat, first guess at the structure, which DFT may not use (5 atoms): 10 s on 4 vCPUs (AMD EPYC).", "The learned potential PET-OMat, screening and relaxations of candidate slabs, 3 runs (at most 96 atoms): from 19 s (1 face) to 67 s (15 faces) on 16 vCPUs, summing to 1.9 min.", "r²SCAN relaxation in a fixed cell, 2 runs (spin-polarised, cell with vacuum, 4 steps): 54 s (25 atoms, 54 k-points) and 56 s (15 atoms, 121 k-points) on 16 vCPUs (AMD EPYC).", "r²SCAN single point (25 atoms, 117 k-points, spin-polarised, cell with vacuum): 84 s on 16 vCPUs (AMD EPYC).", "r²SCAN single point, 4 runs (spin-polarised): from 3.6 min (5 atoms, 4,352 k-points) to 7.0 min (15 atoms, 256 k-points, cell with vacuum) on 4 vCPUs (Intel Xeon), summing to 19 min.", "r²SCAN relaxation in a fixed cell, 4 runs (spin-polarised, cell with vacuum): from 82 s (30 atoms, 55 k-points, 4 steps) to 6.9 min (30 atoms, 54 k-points, 5 steps) on 16 vCPUs, summing to 14 min.", "r²SCAN single point, 6 runs (spin-polarised): from 56 s (30 atoms, 112 k-points, cell with vacuum) to 5.4 min (30 atoms, 117 k-points, cell with vacuum) on 16 vCPUs, summing to 16 min.", "r²SCAN single point (20 atoms, 169 k-points, spin-polarised, cell with vacuum): 9 s on one H100 GPU.", "Together these used 11 vCPU-hours and 9 s of an H100.", "These runs were for 6 cuts of its faces together."]}}